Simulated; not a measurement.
{"formula": "ZrAuIn", "space_group": "F-43m", "property": "lattice thermal conductivity", "of": {"temperature_K": 300}, "method": {"name": "the phonons' Boltzmann equation with three-phonon, four-phonon and isotope scattering, and wave-like tunnelling between branches, on forces from r²SCAN", "program": "The DFT code, phono3py 4.13 and FourPhonon 1.3, with our own scripts for the force constants", "known_error": "In our test of r²SCAN near 300 K on 44 crystals that are bonded in three dimensions, it lay typically 13% above single crystals' measured values and 50% above polycrystals', and one in ten was off by a factor of 2."}, "notes": ["The conductivity is a mean over directions, for the perfect lattice as it is at 0 K, whether or not that survives to this temperature.", "The force constants were fitted to the forces in 78 randomly displaced supercells, with Born charges found by perturbation theory with r²SCAN.", "The strongest bonds set the cubic forces' share, which says little of a loosely held atom.", "The carriers' medians are weighted by the heat that each mode carries, and that of the free path needn't be the product of the other two. These medians follow whichever modes still carry the heat, so more scattering can raise them.", "Branches are counted from the lowest at each wavevector.", "The phonons' mesh has 4,913 wavevectors, and a listed mode's share of the heat is that of all its equivalent wavevectors together. The modes nearest Γ also stand for the longer waves that the mesh misses, so their shares, and those of the lowest frequencies, depend on the mesh.", "The grains' walls are taken to scatter every phonon.", "The crystal is taken as perfectly ordered, and any mixing of its elements on one kind of site, as in a solid solution, would usually lower the conductivity, and greatly if their masses differ widely.", "Wavevectors q are in the reciprocal axes of the conventional cell.", "The values leave out spin–orbit coupling.", "The remaining notes are on the crystal's structure and ground state.", "In an intermetallic compound, boride, carbide or silicide of a transition metal, the gap in r²SCAN can be too wide as well as too narrow.", "With spin–orbit coupling a gap in r²SCAN is usually too narrow, so it needn't be nearer the real one than the gap without."], "values": {"conductivity_W_per_m_K": 13, "isotopically_pure_conductivity_W_per_m_K": 13, "conductivity_in_100_nm_grains_W_per_m_K": 6.6, "frequency_below_which_heat_is_carried_in_100_nm_grains_cm-1": {"50%": 73, "90%": 140}, "percent_of_heat_by_the_lowest_three_branches_in_100_nm_grains": 76, "lattice_thermal_diffusivity_mm2_per_s": 7.2, "isochoric_heat_capacity_MJ_per_m3_K": 1.77, "heat_carriers": {"median_free_path_nm": 73, "median_speed_km_per_s": 2.2, "median_lifetime_ps": 28, "percent_of_heat_capacity_that_carries_half_the_heat": 1.5}, "frequency_below_which_heat_is_carried_cm-1": {"50%": 53, "90%": 128}, "percent_of_heat_by_frequency_cm-1": {"0 to 20": 10, "20 to 40": 27, "40 to 60": 20, "60 to 80": 17, "80 to 100": 10, "100 to 120": 3, "120 to 140": 7, "140 to 160": 4, "over 160": 1}, "percent_of_heat_by_branch": {"1": 27, "2": 24, "3": 35, "4": 5, "5": 3, "6": 4, "7 to 9": 1}, "modes_that_carry_the_most_heat": [{"branch": 3, "at": "q = (1/17, 1/17, 1/17)", "equivalent_wavevectors": 8, "frequency_cm-1": 24, "speed_km_per_s": 4.5, "lifetime_ps": 220, "percent_of_heat": 6.2}, {"branch": 3, "at": "q = (2/17, 0, 0)", "equivalent_wavevectors": 6, "frequency_cm-1": 26, "speed_km_per_s": 4.1, "lifetime_ps": 210, "percent_of_heat": 3.6}, {"branch": 3, "at": "q = (3/17, 1/17, 1/17)", "equivalent_wavevectors": 24, "frequency_cm-1": 43, "speed_km_per_s": 4.1, "lifetime_ps": 53, "percent_of_heat": 2.7}, {"branch": 1, "at": "q = (1/17, 1/17, 1/17)", "equivalent_wavevectors": 8, "frequency_cm-1": 12, "speed_km_per_s": 2.2, "lifetime_ps": 350, "percent_of_heat": 2.4}, {"branch": 2, "at": "q = (1/17, 1/17, 1/17)", "equivalent_wavevectors": 8, "frequency_cm-1": 12, "speed_km_per_s": 2.2, "lifetime_ps": 350, "percent_of_heat": 2.4}, {"branch": 3, "at": "q = (2/17, 2/17, 0)", "equivalent_wavevectors": 12, "frequency_cm-1": 38, "speed_km_per_s": 4.2, "lifetime_ps": 81, "percent_of_heat": 2.4}, {"branch": 1, "at": "q = (3/17, 1/17, 1/17)", "equivalent_wavevectors": 24, "frequency_cm-1": 23, "speed_km_per_s": 2.3, "lifetime_ps": 140, "percent_of_heat": 2.3}, {"branch": 3, "at": "q = (4/17, 2/17, 0)", "equivalent_wavevectors": 24, "frequency_cm-1": 57, "speed_km_per_s": 3.8, "lifetime_ps": 50, "percent_of_heat": 2.0}], "heat_capacity_weighted_anharmonic_linewidth_percent_of_frequency": 0.53, "cubic_forces_at_classical_thermal_displacements_percent_of_harmonic": 15, "four_phonon_percent_of_heat_carrying_phonons_scattering": 6, "tunnelling_percent_of_conductivity": 0}, "structure": {"cell": {"a": 6.467}, "sites": [["Zr", "4a", 0, 0, 0], ["Au", "4c", 0.25, 0.25, 0.25], ["In", "4b", 0.5, 0.5, 0.5]], "relaxed_in": "r²SCAN", "starting_structure": "a calculated one from the Materials Project"}, "ground_state": {"method": "r²SCAN", "program": "dft", "energy_above_hull_meV_per_atom": 0, "magnetic_order": "none"}, "notes_on_the_results": {"notes": ["The conductivity would be 7% higher without four-phonon scattering, and 2% lower in the relaxation-time approximation.", "Our own correction for the longest sound waves, which phono3py's mesh samples poorly, gives 9% of the conductivity.", "By the fitted force constants, the lowest optical mode at Γ is 153 cm⁻¹, with 70% of its kinetic energy on In and 26% on Au; and the lowest mode of the waves that double the cell, at L, is 70 cm⁻¹, moving the atoms mostly across the wavevector, with 66% of its kinetic energy on Au, 23% on In and 12% on Zr. A mode can be low because its atoms are heavy, so these shares needn't show which atom is held most loosely.", "A separate calculation of its harmonic spectrum, by frozen waves, found no imaginary mode at its own wavevectors."]}, "run_times": {"this_property": ["Drawing of randomly displaced supercells: 1 s on 4 vCPUs (Intel Xeon).", "r²SCAN single point, 76 runs: from 12 s (18 atoms, 12 k-points) to 34 s (27 atoms, 16 k-points) on 4 vCPUs (AMD EPYC), summing to 26 min.", "r²SCAN single point, 6 runs (30 atoms): from 11 s (16 k-points) to 22 s (3×3×3 k-mesh) on 16 vCPUs (AMD EPYC), summing to 95 s.", "r²SCAN DFPT permittivity and Born charges with their ground state (3 atoms, 8×8×8 k-mesh, further k-points of its own for the field's response): 17 s on 4 vCPUs (AMD EPYC).", "phono3py and FourPhonon, phonon Boltzmann transport with three-phonon scattering and randomly sampled four-phonon processes, after a fit of force constants to given forces (3 atoms, 4,913 three-phonon q-points): 79 s on 16 vCPUs (AMD EPYC).", "Together these used 2.5 vCPU-hours."]}}